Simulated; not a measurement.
{"formula": "AgCuZnSnSe4", "space_group": "I-4", "property": "point defect", "of": {"defect": "Sr on Ag's site"}, "method": {"name": "HSE06 supercell at one k-point, with the atoms held where r²SCAN+rVV10 left them after a search in PBEsol, and corrected for its size", "program": "VASP 6.6.1, with our DFT code for the band gap and the permittivities, and pydefect 0.10.1 for the correction", "known_error": "Twenty donors' levels were 0.13 eV from measured ones on average, but the eight deeper than 0.1 eV were 0.3 off and the worst 1.2."}, "notes": ["A shallow level's depth isn't the hybrid's own, since the model takes its mass and permittivity from the study in r²SCAN.", "The remaining notes are on the crystal's structure and ground state.", "r²SCAN+rVV10 puts Cu's and Ag's filled d levels too high, so such a compound's gap is typically 0.6 to 1.1 eV too narrow, and can close."], "caution": "Some of these results are doubtful; see the notes after them.", "values": {"host_band_gap_eV": 0.79, "stable_charges": [1, 0], "transition_levels": [{"charges": "+1/0", "above_valence_band_eV": 0.79, "below_conduction_band_eV": 0.0, "kind": "shallow donor"}]}, "structure": {"cell": {"a": 5.804, "c": 11.531}, "sites": [["Ag", "2a", 0, 0, 0], ["Cu", "2c", 0, 0.5, 0.25], ["Zn", "2b", 0, 0, 0.5], ["Sn", "2d", 0, 0.5, 0.75], ["Se", "8g", 0.2257, 0.2497, 0.3727]], "relaxed_in": "r²SCAN+rVV10", "starting_structure": "a calculated one from the Open Quantum Materials Database"}, "ground_state": {"method": "r²SCAN+rVV10", "program": "our DFT code", "energy_above_hull_meV_per_atom": 21, "magnetic_order": "none"}, "notes_on_the_results": {"notes": ["Charges from +1 to −1 were calculated, in a supercell of 48 atoms whose images lie 10.8 Å apart. There, at one mean-value k-point, away from Γ, VASP relaxed ten defect structures with PBEsol, and then, with r²SCAN+rVV10, the best at each charge that the defect held. A relaxation stops, often at its first step in the second functional, once it is predicted to gain under 4 meV more in the first or 8 meV in the second, and that gain is counted. One that runs out of steps may have up to 50 meV left. The size correction (after Kumagai and Oba) uses a static permittivity of 12.4 to 12.9 by axis, from our DFT code's perturbation theory with r²SCAN. That functional gives this crystal a direct gap of only 0.13 eV, so the permittivity is a rough one, from a coarse k-mesh that avoids the points of high symmetry.", "VASP then ran HSE06 on two of the defect's structures and on the perfect cell, with the atoms held. Those are the states that were stable in r²SCAN or might become so, and the hybrid hasn't tested any other charge. The valence-band top is the perfect cell's highest level, moved by r²SCAN's step from its k-point to the true top, and the gap of 0.8 eV is HSE06's by our DFT code. These values leave out spin–orbit coupling, which narrows the ground state's gap by 0.04 eV.", "As the Fermi level rises through the gap, the defect's charge goes from +1 to 0. (+1/0) is shallow: no deeper state of its electron was found, and a hydrogen-like model with a calculated band mass of 0.082 free-electron masses binds it by under 0.01 eV. No negative state was found to be stable in the gap.", "Counting from the valence-band top, the study from r²SCAN+rVV10's energies, in the same gap, has (+1/0) shallow, under 0.01 eV from the conduction-band bottom by a hydrogen-like model.", "At a charge of +1, it has 4 Se at 2.88 Å, where Ag had 4 Se at 2.61 Å.", "In HSE06 some of the charge is in a band at a charge of 0, so that state is left out.", "At a charge of −1 the extra electrons spread widely from each of the search's usual starting structures that settled in PBEsol, whose conduction band lies too low. So three distorted starting structures were relaxed again at a k-point where that band lies 0.38 eV higher. The lowest structure that kept those electrons localised was relaxed in r²SCAN+rVV10 at the usual k-point, and kept them there too.", "These further numbers aren't settled. A state at a charge of 0 isn't counted, since some of the charge is in a band. If it is counted, then by HSE06's own states, at +1 and 0, (+1/0) lies 0.56 eV inside the conduction band. The energy of so spread an electron depends on the cell. At its one k-point, the perfect crystal's lowest empty level lies 0.75 eV above the conduction-band bottom, and the electron gains up to 0.11 eV by exchange with itself.", "With so narrow a gap in r²SCAN the bands are far from parabolic, so the band mass is rough, and so is a shallow level's depth. Only the nearest neighbours are listed, so longer bonds may be left out."]}, "run_times": {"this_property": ["Our DFT code, r²SCAN single point, 2 runs (8 atoms): 15 s (200 k-points) and 30 s (4×4×4 k-mesh) on 4 vCPUs.", "Our DFT code, r²SCAN single point with band energies, 4 runs (8 atoms): from 11 s (5×5×5 k-mesh, bands at 4 k-points) to 27 s (128 k-points, bands at 97 k-points) on 4 vCPUs (Intel Xeon 6975P-C), summing to 64 s.", "Our DFT code, HSE06 single point with band energies, 2 runs (8 atoms, 75 k-points): 46 s (bands at 3 k-points) and 68 s (bands at 1 k-point) on 16 vCPUs (AMD EPYC).", "Our DFT code, HSE06 single point (8 atoms, 75 k-points): 39 s on 16 vCPUs (AMD EPYC).", "Our DFT code, r²SCAN DFPT permittivity and Born charges with their ground state (8 atoms, 4×4×4 k-mesh): 11 min on 4 vCPUs (Intel Xeon 6975P-C).", "Our DFT code, r²SCAN DFPT Γ-point phonons with their ground state (8 atoms, 4×4×4 k-mesh): 23 min on 4 vCPUs (AMD EPYC 9R45).", "pydefect, finite-size charge corrections, 11 runs: 2 to 3 s each on 4 vCPUs (AMD EPYC), summing to 29 s.", "Its runs, timed or not, include those on the perfect crystal, and the semilocal search for the defect's structures."]}}